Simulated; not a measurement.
{"formula": "Mn5VO12", "space_group": "C2/m", "property": "magnetic ordering temperature, exchange couplings and magnons", "method": {"name": "r²SCAN+U+rVV10 (U = 1.7 eV on Mn and 1 eV on V) fit to collinear orders' energies, with a classical Monte Carlo", "program": "The DFT code and UppASD 6.0.2", "known_error": "On oxides and fluorides with a U it was mostly too low, and came within a quarter of the measured ordering temperature for 7 of 9 in our first test but only 1 of 11 in a second, where it gave 0.1 to 2 times the measured one, and it was far too high for a ferromagnetic iodide."}, "notes": ["These values belong to the calculated collinear order, which may well not be the real one, and another order would have others.", "The couplings are from the energies of collinear orders, with the relaxed crystal held. 22 runs were made, in cells of up to 36 atoms. The k-meshes have 54 to 108 points.", "The Curie–Weiss temperature is much rougher than an ordering temperature, and can have the wrong sign where couplings compete.", "A coupling's neighbours are the number of such pairs that an atom of its first site has, on average.", "With a U the couplings and magnons may still be too strong. Classical spins order too low, which can hide that in the temperature.", "An element's sites are numbered as they come in the structure.", "The remaining notes are on the crystal's structure and ground state.", "In our tests on oxides, the gap in r²SCAN with a U missed measured ones by 0.5 eV on average, and was about as often too wide as too narrow.", "r²SCAN+U+rVV10 can choose the wrong magnetic order, or give one to a crystal that really has none."], "caution": "Some of these results are doubtful; see the notes after them.", "structure": {"cell": {"a": 4.954, "b": 8.668, "c": 8.963, "beta": 79.86}, "sites": [["Mn", "2a", 0, 0, 0], ["Mn", "4g", 0, 0.3333, 0], ["Mn", "4h", 0, 0.1679, 0.5], ["V", "2d", 0, 0.5, 0.5], ["O", "4i", 0.2048, 0, 0.3938], ["O", "4i", 0.3679, 0, 0.8932], ["O", "8j", 0.2012, 0.3285, 0.3914], ["O", "8j", 0.1322, 0.1666, 0.1066]], "relaxed_in": "r²SCAN+U+rVV10 (U = 1.7 eV on Mn and 1 eV on V)", "starting_structure": "a calculated one from the Materials Project"}, "values": {"curie_temperature_K": null, "mean_field_temperature_K": null, "curie_weiss_temperature_K": 146, "model_keeps_the_order": null, "magnon_bandwidth_meV": null, "mean_spins_with_what_they_induce_μB": {"Mn1": 3.0, "Mn2": 3.0, "Mn3": 3.0, "V": 1.0}, "chief_couplings": [{"pair": "Mn3–Mn3", "distance_Å": 2.86, "neighbours": 2, "J_meV": 13.4}, {"pair": "Mn3–Mn3", "distance_Å": 4.95, "neighbours": 2, "J_meV": -3.7}, {"pair": "Mn2–Mn2", "distance_Å": 2.87, "neighbours": 2, "J_meV": 7.5}, {"pair": "Mn2–Mn2", "distance_Å": 4.95, "neighbours": 2, "J_meV": 2.8}, {"pair": "Mn1–Mn2", "distance_Å": 2.87, "neighbours": 4, "J_meV": 7.7}, {"pair": "Mn1–Mn2", "distance_Å": 2.89, "neighbours": 2, "J_meV": 3.4}, {"pair": "Mn3–V", "distance_Å": 2.87, "neighbours": 1, "J_meV": 23.8}, {"pair": "Mn3–V", "distance_Å": 2.87, "neighbours": 2, "J_meV": -3.8}, {"pair": "Mn1–Mn1", "distance_Å": 4.95, "neighbours": 2, "J_meV": 8.2}]}, "ground_state": {"method": "r²SCAN+U+rVV10", "program": "dft", "energy_above_hull_meV_per_atom": 117, "magnetic_order": "ferromagnetic", "kind_of_order_is_decided_in_this_method": false}, "notes_on_the_results": {"notes": ["They are fitted to E = −Σ J e·e over pairs of unit vectors, so a positive J favours parallel spins. There are 16 couplings, out to 5.0 Å, which take in those of longer bonds. Of the couplings, 7 are too small to tell from none, and taken as none. The fit has no separate term for one bond within that reach, at 4.95 Å, so its coupling is either missing or taken in by others. The fit misses the energies by 0.79 meV per spin, where those energies span 41 meV per spin. With only 8 of the couplings it misses by 1.3, so the others may be standing in for something else, and the results are rough.", "All of one atom's couplings add up to: Mn1 +54.0, Mn2 +39.3, Mn3 +35.8, V +32.4 meV.", "Cooled in UppASD, the model ends in a spiral or canted state, 0.85 meV per spin below this order. That gain is 4.1% of the cooled state's energy. In that state the Mn3–Mn3 pairs at 2.86 Å that are parallel in this order have a mean cosine of +0.31, and the Mn3–V pairs at 2.87 Å that are parallel in this order have a mean cosine of +0.54. The gain is under twice what the fit misses its own energies by, so it doesn't show which state is really lower.", "In a classical Monte Carlo (UppASD) the cooled state orders at 83 K, against 175 K in mean field. Since that state isn't the collinear order that was calculated, neither of its temperatures is given as a value. In one direction its order has next to no stiffness, since its layers or chains are hardly coupled or since couplings cancel, and a lone layer or chain of such spins never quite orders. So the Monte Carlo's figure is only an estimate: the temperature at which the order spreads across the finite sample that was simulated, or across one of its layers. Whether and where the real crystal orders would depend on its anisotropy and on quantum fluctuations, which are left out.", "With the same couplings, quantum spins that all had one S would have mean-field and Curie–Weiss temperatures (S + 1)/S times as large as these classical ones. But the model's moments differ in size, and if the real spins do too, no such factor holds.", "The remaining notes are on the crystal's structure and ground state.", "The magnetic order is undecided, since the lowest states are too close to rank with confidence."]}, "run_times": {"this_property": ["r²SCAN+U+rVV10 single point, 22 runs (spin-polarised): from 7 s (18 atoms, 108 k-points) to 85 s (36 atoms, 54 k-points) on 16 vCPUs, summing to 8.7 min.", "UppASD, classical Heisenberg Monte Carlo temperature scan with the model's ground state (6 spins and 21 couplings per cell, supercells of some thousands of spins): 79 s on 16 vCPUs (Intel Xeon).", "Together these used 2.7 vCPU-hours."]}}